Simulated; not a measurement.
{"formula": "BaZn3ScGaO7", "space_group": "P6_3mc", "property": "point defect", "of": {"defect": "Ga vacancy"}, "method": {"name": "r²SCAN supercell at one k-point, searched from several starting structures in PBEsol, corrected for its size, and set against HSE06's band edges", "program": "VASP 6.6.1, with our DFT code for the band edges and the permittivity, and pydefect 0.10.1 for the correction"}, "notes": ["Charges from +3 to −3 were calculated, in a supercell of 78 atoms whose images lie 10.1 Å apart. There, at one mean-value k-point, away from Γ, VASP relaxed 34 defect structures with PBEsol, and then, with r²SCAN, the best at each charge that the defect held. A relaxation stops, often at its first step in the second functional, once it is predicted to gain under 4 meV more in the first or 8 meV in the second, and that gain is counted. One that runs out of steps may have up to 50 meV left. The size correction (after Kumagai and Oba) uses a static permittivity of 27 to 37 by axis.", "At a charge of −1 or above, the vacancy's holes can bond the anions around it in many ways. So further starting structures brought those anions together, or moved one towards the empty site. The most promising new structures, if any, were also relaxed in r²SCAN, and count where it finds them clearly lower. A still lower one isn't ruled out.", "Only the nearest neighbours are listed, so longer bonds may be left out.", "The remaining notes are on the crystal's structure and ground state.", "The gap in r²SCAN is typically 20 to 30% too narrow, by our tests."], "caution": "Some of these results are doubtful; see the notes after them.", "structure": {"cell": {"a": 6.202, "c": 10.073}, "sites": [["Ba", "2b", "1/3", "2/3", 0], ["Zn", "6c", 0.1728, 0.8272, 0.3207], ["Sc", "2b", "1/3", "2/3", 0.6404], ["Ga", "2a", 0, 0, 0.0717], ["O", "2a", 0, 0, 0.2556], ["O", "6c", 0.1643, 0.8357, 0.5156], ["O", "6c", 0.4916, 0.5084, 0.757]], "relaxed_in": "r²SCAN", "starting_structure": "a calculated one from the Materials Project"}, "values": {"stable_charges": null, "transition_levels": null, "formation_energy_with_fermi_level_at_valence_band_top_eV": null, "formation_energy_with_fermi_level_in_mid_gap_eV": null}, "ground_state": {"method": "r²SCAN", "program": "our DFT code", "energy_above_hull_meV_per_atom": 0, "magnetic_order": "none"}, "notes_on_the_results": {"notes": ["The band edges are HSE06's, by our DFT code, 4.1 eV apart. Aligned by the mean electrostatic potential, HSE06's valence-band top lies 0.86 eV below r²SCAN's, and its conduction-band bottom 0.31 eV above r²SCAN's, whose gap is 2.97 eV with the supercell's settings. Unless it is said below, a deep level stays put while those edges move, so its depth changes by that edge's shift.", "The defect's levels aren't settled, since the perfect crystal itself gains by the distortion that the defect sets off.", "What follows is what came out all the same, and none of it is settled. Started from the distortion around one of the defect's states, the perfect supercell falls by 0.14 eV in PBEsol, and each state's energy may hold a gain of that kind. As the Fermi level rises through the gap, the defect's charge goes from +2 to +1, then −2, then −3. (+2/+1) lies 0.98 eV above the valence-band top and 3.17 eV below the conduction-band bottom. (+1/−2) lies 1.21 eV above the valence-band top and 2.94 eV below the conduction-band bottom. It takes more than one electron at once (negative U), and there the charge 0 lies 0.02 eV higher and −1 lies 0.10 eV higher. (−2/−3) lies 1.29 eV above the valence-band top and 2.86 eV below the conduction-band bottom: its hole traps itself on a single O (one with 2 Ba, 1 Sc and 1 Zn neighbours). That comes from the closed shell's own orbital, counted from the band edge, which avoids the self-interaction that spreads such a carrier. This level moves with that edge, so HSE06's shift is no part of its depth.", "At a charge of −3, its 4 nearest O (at first 1.85 Å away) move by 0.4 to 0.7 Å outwards. At a charge of +1, one O atom nearby moves 1.6 Å, into the empty site, and then has 2 O at 1.46 Å. At a charge of +2, with one unpaired electron and 73% of the atoms' spin on three O, one O atom nearby moves 1.7 Å, into the empty site, and then has 2 O at 1.38 Å. At a charge of −2 the defect has the trapped hole. 62% of its orbital is on one O, with 14% on one Zn and 6% on another O nearby. The first O's bond to Zn, of 1.91 Å, hardly changes, its bond to Sc, of 2.00 Å, lengthens by 0.19 Å, and its 2 bonds to Ba, of 2.80 Å, lengthen by between 0.14 and 0.17 Å.", "At a charge of +3 it can rearrange, but the best such structure that was found misses being stable by 0.03 eV where it comes nearest: one O atom nearby moves 2.4 Å, into the empty site, and then has 2 O at 1.46 Å, while one other O atom moves 2.2 Å, and 4 atoms have between them formed 3 O–O bonds of 1.43 to 1.47 Å.", "Formation energy, not settled: 1.90 eV with the Fermi level in mid-gap (2.23 eV at the valence-band top and −4.32 eV at the conduction-band bottom), under the conditions of growth that favour the defect most, with a chemical potential, counted from the element at 0 K, of −4.06 eV for Ga, in equilibrium with O₂ gas at 1000 K and 1 bar, solid Sc₂O₃ from the Materials Project, solid ZnO from the Materials Project and solid Ba₂ScGaO₅ from our own calculations. Under the conditions that favour it least, it costs 3.51 eV more. Where the energy is below zero, the defect would form until it had moved the Fermi level.", "At a charge of −2 the defect can capture an electron from the conduction-band bottom, which frees 2.86 eV. Its luminescence isn't settled, since its levels aren't, so these numbers are only for information. The atoms then move, by 3.2 amu^½ Å in mass-weighted distance, and give 1.01 eV to phonons, so the emission peaks at 1.85 eV. Of that relaxation, 0.40 eV is the correction for the cell's size, mostly for the ions' polarisation beyond it. The motion and its forces are only those within the cell. By the forces that set off that motion, the phonons' mean energy is 53 meV, and so the Huang–Rhys factor is 19. That makes the band 0.55 eV wide at half its height in the cold, and 0.62 eV at 300 K. The two states' parabolas cross 0.84 eV up, which is the classical barrier to capture without light. Any error in HSE06's gap passes into these energies."], "on_the_method": {"known_error": "This sort of defect wasn't checked systematically, but donors' levels deeper than 0.1 eV were 0.4 eV from measured ones on average, and anion vacancies' 0.6 eV; formation energies were 0.5 eV off for Schottky and Frenkel pairs, nearly all in halides, and a like calculation of neutral oxygen vacancies was 0.8 eV off."}}, "run_times": {"this_property": ["Our DFT code, r²SCAN single point (26 atoms, 48 k-points): 13 s on 4 vCPUs (AMD EPYC).", "Our DFT code, HSE06 single point (26 atoms, 48 k-points): 84 s on 16 vCPUs (AMD EPYC).", "Our DFT code, r²SCAN single point with band energies (26 atoms, 75 k-points, bands at 4 k-points): 12 s on 4 vCPUs (AMD EPYC).", "Our DFT code, r²SCAN DFPT Γ-point phonons, permittivity and Born charges with their ground state (26 atoms, 75 k-points, further k-points of its own for the field's response): 2.0 min on 16 vCPUs (AMD EPYC).", "pydefect, finite-size charge corrections, 45 runs: 2 to 4 s each on 4 vCPUs, summing to 1.9 min.", "Its runs, timed or not, include those on the perfect crystal, and any on an element, but not those behind its hull of competing phases."]}}